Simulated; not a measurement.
{"material": "amorphous Sc₀.₈Ba₀.₂O₁.₄ on GaN", "family": "amorphous insulators on GaN and silicon carbide", "design": {"channel": "GaN", "host": "Sc", "guest": "Ba", "share": 0.2, "nitrogen": 0}, "what": "one periodic stack of amorphous Sc₀.₈Ba₀.₂O₁.₄ and GaN(0001), with two interfaces", "formula": "Ba9Ga120Sc36H18N120O72", "method": "Quenched from the melt with the learned potential PET-MAD, and partly relaxed in r²SCAN with the channel's inner planes held. The barriers use this stack's line-up, HSE06 edges for the channel, and dielectric-dependent PBE0 edges for the vibrating glass. The channel is two mirrored halves, whose backs are capped with hydrogen and face each other across a gap.", "check_against_measurements": {"summary": "Barriers for holes were compared with 18 photoemission values from three groups, mostly of simple oxides on GaN. A change of insulator within one group's values was 0.63 eV off, against 1.03 eV for predicting no change, but among the metal oxides alone it was hardly better than predicting no change. Barriers for electrons failed the same check (1.6 eV off, no better than no change), and oxynitrides, the interface's own dipole and the other properties are unchecked.", "properties": {"barrier for holes": {"bar": "missed, with an error in a change of 0.63 eV, where 0.5 was allowed and predicting no change gives 1.03", "least_change_taken_as_resolved": "0.65 eV"}}, "failed": {"barrier for electrons": "an error in a change of 1.63 eV, against a bar of 0.50 and 1.60 for predicting no change"}}, "known_limit": "Against 12 measured cases on GaN and SiC, ten of this method's conduction edges were within about 0.8 eV, as often high as low. MgO's was about 3 eV too low, and that of an oxide of Al and Ti 1.5 eV too high. So a change in the barrier for electrons between insulators was no better than predicting none.", "caveats": ["By our own rule, a cell is partly crystallised if its cations' strongest Bragg peak is over half a perfect crystal's. Glassy ones have 0.15 to 0.4 of it, and some lie between.", "The hybrid's gaps of these glasses can miss those of real films by about 2 eV either way. Silica's is 9.9 eV against a measured 8.9 (Afanas'ev and Stesmans, 2000), and MgO's barriers on GaN are 2.3 eV for holes and 0.1 for electrons, against a measured 1.2 and 2.8 (Supardan and colleagues, 2019)."], "quench_ps": 13.8, "partly_crystallised": false, "strongest_bragg_peak_of_the_cations": 0.165, "barriers_ev": {"electrons": 1.913, "holes": 0.536}, "r2scan_gap_at_one_k_point_ev": 1.742, "largest_force_left_ev_angstrom": 0.11, "structure_from_learned_potential": {"lattice_angstrom": [[9.567, 5.524, 0.0], [-9.567, 5.524, 0.0], [0.0, 0.0, 47.814]], "sites_fractional": [["Ga", 0.0063, 0.5026, 0.5874], ["Ga", 0.1721, 0.8363, 0.587], ["Ga", 0.0033, 0.0036, 0.5856], ["Ga", 0.1716, 0.3362, 0.5875], ["Ga", 0.3355, 0.6671, 0.5868], ["Ga", 0.339, 0.1699, 0.5871], ["Ga", 0.5051, 0.5018, 0.5874], ["Ga", 0.6715, 0.8354, 0.586], ["Ga", 0.5052, 0.0041, 0.5874], ["Ga", 0.6714, 0.3378, 0.5867], ["Ga", 0.8379, 0.6702, 0.5869], ["Ga", 0.8399, 0.1701, 0.5865], ["N", 0.1714, 0.6704, 0.5732], ["N", 0.3386, 0.0029, 0.5738], ["N", 0.1709, 0.1698, 0.5735], ["N", 0.3379, 0.5014, 0.5738], ["N", 0.5032, 0.8355, 0.5739], ["N", 0.5041, 0.3347, 0.5732], ["N", 0.6706, 0.6681, 0.5734], ["N", 0.8369, 0.0027, 0.573], ["N", 0.672, 0.1703, 0.5738], ["N", 0.8393, 0.5039, 0.5738], ["N", 0.004, 0.8365, 0.5734], ["N", 0.0058, 0.3366, 0.5735], ["Ga", 0.1672, 0.6672, 0.5326], ["Ga", 0.3341, 0.0004, 0.5328], ["Ga", 0.1675, 0.1675, 0.5326], ["Ga", 0.334, 0.5, 0.5328], ["Ga", 0.5001, 0.8336, 0.5328], ["Ga", 0.5005, 0.3334, 0.5325], ["Ga", 0.667, 0.6664, 0.5326], ["Ga", 0.8337, 0.0004, 0.5322], ["Ga", 0.6672, 0.1671, 0.5327], ["Ga", 0.8343, 0.5005, 0.5328], ["Ga", 0.0005, 0.8335, 0.5325], ["Ga", 0.001, 0.334, 0.5326], ["N", 0.0, 0.5, 0.5191], ["N", 0.1667, 0.8333, 0.5191], ["N", 0.0, 0.0, 0.5191], ["N", 0.1667, 0.3333, 0.5191], ["N", 0.3333, 0.6667, 0.5191], ["N", 0.3333, 0.1667, 0.5191], ["N", 0.5, 0.5, 0.5191], ["N", 0.6667, 0.8333, 0.5191], ["N", 0.5, 0.0, 0.5191], ["N", 0.6667, 0.3333, 0.5191], ["N", 0.8333, 0.6667, 0.5191], ["N", 0.8333, 0.1667, 0.5191], ["Ga", 0.0, 0.5, 0.4782], ["Ga", 0.1667, 0.8333, 0.4782], ["Ga", 0.0, 0.0, 0.4782], ["Ga", 0.1667, 0.3333, 0.4782], ["Ga", 0.3333, 0.6667, 0.4782], ["Ga", 0.3333, 0.1667, 0.4782], ["Ga", 0.5, 0.5, 0.4782], ["Ga", 0.6667, 0.8333, 0.4782], ["Ga", 0.5, 0.0, 0.4782], ["Ga", 0.6667, 0.3333, 0.4782], ["Ga", 0.8333, 0.6667, 0.4782], ["Ga", 0.8333, 0.1667, 0.4782], ["N", 0.1667, 0.6667, 0.4648], ["N", 0.3333, 1.0, 0.4648], ["N", 0.1667, 0.1667, 0.4648], ["N", 0.3333, 0.5, 0.4648], ["N", 0.5, 0.8333, 0.4648], ["N", 0.5, 0.3333, 0.4648], ["N", 0.6667, 0.6667, 0.4648], ["N", 0.8333, 1.0, 0.4648], ["N", 0.6667, 0.1667, 0.4648], ["N", 0.8333, 0.5, 0.4648], ["N", 0.0, 0.8333, 0.4648], ["N", 1.0, 0.3333, 0.4648], ["Ga", 0.1667, 0.6667, 0.4239], ["Ga", 0.3333, 1.0, 0.4239], ["Ga", 0.1667, 0.1667, 0.4239], ["Ga", 0.3333, 0.5, 0.4239], ["Ga", 0.5, 0.8333, 0.4239], ["Ga", 0.5, 0.3333, 0.4239], ["Ga", 0.6667, 0.6667, 0.4239], ["Ga", 0.8333, 1.0, 0.4239], ["Ga", 0.6667, 0.1667, 0.4239], ["Ga", 0.8333, 0.5, 0.4239], ["Ga", 0.0, 0.8333, 0.4239], ["Ga", 1.0, 0.3333, 0.4239], ["N", 0.0, 0.5, 0.4105], ["N", 0.1667, 0.8333, 0.4105], ["N", 0.0, 0.0, 0.4105], ["N", 0.1667, 0.3333, 0.4105], ["N", 0.3333, 0.6667, 0.4105], ["N", 0.3333, 0.1667, 0.4105], ["N", 0.5, 0.5, 0.4105], ["N", 0.6667, 0.8333, 0.4105], ["N", 0.5, 0.0, 0.4105], ["N", 0.6667, 0.3333, 0.4105], ["N", 0.8333, 0.6667, 0.4105], ["N", 0.8333, 0.1667, 0.4105], ["Ga", 0.0, 0.5, 0.3695], ["Ga", 0.1667, 0.8333, 0.3695], ["Ga", 0.0, 0.0, 0.3695], ["Ga", 0.1667, 0.3333, 0.3695], ["Ga", 0.3333, 0.6667, 0.3695], ["Ga", 0.3333, 0.1667, 0.3695], ["Ga", 0.5, 0.5, 0.3695], ["Ga", 0.6667, 0.8333, 0.3695], ["Ga", 0.5, 0.0, 0.3695], ["Ga", 0.6667, 0.3333, 0.3695], ["Ga", 0.8333, 0.6667, 0.3695], ["Ga", 0.8333, 0.1667, 0.3695], ["N", 0.1667, 0.6667, 0.3561], ["N", 0.3333, 1.0, 0.3561], ["N", 0.1667, 0.1667, 0.3561], ["N", 0.3333, 0.5, 0.3561], ["N", 0.5, 0.8333, 0.3561], ["N", 0.5, 0.3333, 0.3561], ["N", 0.6667, 0.6667, 0.3561], ["N", 0.8333, 1.0, 0.3561], ["N", 0.6667, 0.1667, 0.3561], ["N", 0.8333, 0.5, 0.3561], ["N", 0.0, 0.8333, 0.3561], ["N", 1.0, 0.3333, 0.3561], ["H", 0.3333, 1.0, 0.3348], ["H", 0.1667, 0.1667, 0.3348], ["H", 0.3333, 0.5, 0.3348], ["H", 0.5, 0.8333, 0.3348], ["H", 0.6667, 0.6667, 0.3348], ["H", 0.6667, 0.1667, 0.3348], ["H", 0.8333, 0.5, 0.3348], ["H", 0.0, 0.8333, 0.3348], ["H", 1.0, 0.3333, 0.3348], ["Ga", 0.9938, 0.4977, 0.9984], ["Ga", 0.1656, 0.8338, 0.0074], ["Ga", 0.9993, 0.0002, 0.9981], ["Ga", 0.1597, 0.3301, 0.9975], ["Ga", 0.3298, 0.6645, 0.9974], ["Ga", 0.3337, 0.1728, 0.9995], ["Ga", 0.5006, 0.5, 0.0093], ["Ga", 0.6629, 0.8287, 0.9989], ["Ga", 0.5022, 0.0052, 0.9989], ["Ga", 0.6646, 0.3336, 0.0022], ["Ga", 0.8373, 0.6669, 0.0027], ["Ga", 0.8306, 0.1643, 0.9983], ["N", 0.1638, 0.6644, 0.0128], ["N", 0.3331, 0.0037, 0.0129], ["N", 0.1644, 0.1674, 0.0123], ["N", 0.3301, 0.4978, 0.0124], ["N", 0.4959, 0.8327, 0.0116], ["N", 0.497, 0.3314, 0.0156], ["N", 0.6686, 0.6664, 0.015], ["N", 0.8308, 0.995, 0.0125], ["N", 0.6667, 0.1673, 0.0137], ["N", 0.8328, 0.4985, 0.0147], ["N", 0.0016, 0.8385, 0.0148], ["N", 0.9979, 0.334, 0.0127], ["Ga", 0.1659, 0.6641, 0.0546], ["Ga", 0.3355, 0.0023, 0.0548], ["Ga", 0.1658, 0.1668, 0.0535], ["Ga", 0.3298, 0.4992, 0.0546], ["Ga", 0.4996, 0.8333, 0.0533], ["Ga", 0.4998, 0.3312, 0.0562], ["Ga", 0.6688, 0.6691, 0.0558], ["Ga", 0.8334, 0.9998, 0.0535], ["Ga", 0.6677, 0.1663, 0.0542], ["Ga", 0.834, 0.4994, 0.0549], ["Ga", 0.9994, 0.8352, 0.0556], ["Ga", 0.9991, 0.3329, 0.0535], ["N", 0.0, 0.5, 0.0677], ["N", 0.1667, 0.8333, 0.0677], ["N", 0.0, 0.0, 0.0677], ["N", 0.1667, 0.3333, 0.0677], ["N", 0.3333, 0.6667, 0.0677], ["N", 0.3333, 0.1667, 0.0677], ["N", 0.5, 0.5, 0.0677], ["N", 0.6667, 0.8333, 0.0677], ["N", 0.5, 0.0, 0.0677], ["N", 0.6667, 0.3333, 0.0677], ["N", 0.8333, 0.6667, 0.0677], ["N", 0.8333, 0.1667, 0.0677], ["Ga", 0.0, 0.5, 0.1086], ["Ga", 0.1667, 0.8333, 0.1086], ["Ga", 0.0, 0.0, 0.1086], ["Ga", 0.1667, 0.3333, 0.1086], ["Ga", 0.3333, 0.6667, 0.1086], ["Ga", 0.3333, 0.1667, 0.1086], ["Ga", 0.5, 0.5, 0.1086], ["Ga", 0.6667, 0.8333, 0.1086], ["Ga", 0.5, 0.0, 0.1086], ["Ga", 0.6667, 0.3333, 0.1086], ["Ga", 0.8333, 0.6667, 0.1086], ["Ga", 0.8333, 0.1667, 0.1086], ["N", 0.1667, 0.6667, 0.122], ["N", 0.3333, 1.0, 0.122], ["N", 0.1667, 0.1667, 0.122], ["N", 0.3333, 0.5, 0.122], ["N", 0.5, 0.8333, 0.122], ["N", 0.5, 0.3333, 0.122], ["N", 0.6667, 0.6667, 0.122], ["N", 0.8333, 1.0, 0.122], ["N", 0.6667, 0.1667, 0.122], ["N", 0.8333, 0.5, 0.122], ["N", 0.0, 0.8333, 0.122], ["N", 1.0, 0.3333, 0.122], ["Ga", 0.1667, 0.6667, 0.163], ["Ga", 0.3333, 1.0, 0.163], ["Ga", 0.1667, 0.1667, 0.163], ["Ga", 0.3333, 0.5, 0.163], ["Ga", 0.5, 0.8333, 0.163], ["Ga", 0.5, 0.3333, 0.163], ["Ga", 0.6667, 0.6667, 0.163], ["Ga", 0.8333, 1.0, 0.163], ["Ga", 0.6667, 0.1667, 0.163], ["Ga", 0.8333, 0.5, 0.163], ["Ga", 0.0, 0.8333, 0.163], ["Ga", 1.0, 0.3333, 0.163], ["N", 0.0, 0.5, 0.1763], ["N", 0.1667, 0.8333, 0.1763], ["N", 0.0, 0.0, 0.1763], ["N", 0.1667, 0.3333, 0.1763], ["N", 0.3333, 0.6667, 0.1763], ["N", 0.3333, 0.1667, 0.1763], ["N", 0.5, 0.5, 0.1763], ["N", 0.6667, 0.8333, 0.1763], ["N", 0.5, 0.0, 0.1763], ["N", 0.6667, 0.3333, 0.1763], ["N", 0.8333, 0.6667, 0.1763], ["N", 0.8333, 0.1667, 0.1763], ["Ga", 0.0, 0.5, 0.2173], ["Ga", 0.1667, 0.8333, 0.2173], ["Ga", 0.0, 0.0, 0.2173], ["Ga", 0.1667, 0.3333, 0.2173], ["Ga", 0.3333, 0.6667, 0.2173], ["Ga", 0.3333, 0.1667, 0.2173], ["Ga", 0.5, 0.5, 0.2173], ["Ga", 0.6667, 0.8333, 0.2173], ["Ga", 0.5, 0.0, 0.2173], ["Ga", 0.6667, 0.3333, 0.2173], ["Ga", 0.8333, 0.6667, 0.2173], ["Ga", 0.8333, 0.1667, 0.2173], ["N", 0.1667, 0.6667, 0.2307], ["N", 0.3333, 1.0, 0.2307], ["N", 0.1667, 0.1667, 0.2307], ["N", 0.3333, 0.5, 0.2307], ["N", 0.5, 0.8333, 0.2307], ["N", 0.5, 0.3333, 0.2307], ["N", 0.6667, 0.6667, 0.2307], ["N", 0.8333, 1.0, 0.2307], ["N", 0.6667, 0.1667, 0.2307], ["N", 0.8333, 0.5, 0.2307], ["N", 0.0, 0.8333, 0.2307], ["N", 1.0, 0.3333, 0.2307], ["H", 0.3333, 1.0, 0.252], ["H", 0.1667, 0.1667, 0.252], ["H", 0.3333, 0.5, 0.252], ["H", 0.5, 0.8333, 0.252], ["H", 0.6667, 0.6667, 0.252], ["H", 0.6667, 0.1667, 0.252], ["H", 0.8333, 0.5, 0.252], ["H", 0.0, 0.8333, 0.252], ["H", 1.0, 0.3333, 0.252], ["O", 0.1642, 0.8445, 0.6257], ["Sc", 0.8302, 0.84, 0.6484], ["O", 0.3464, 0.0807, 0.9128], ["O", 0.1426, 0.3257, 0.9589], ["O", 0.8592, 0.5344, 0.6746], ["O", 0.5646, 0.7118, 0.8934], ["O", 0.1962, 0.0041, 0.7231], ["O", 0.0363, 0.5222, 0.6253], ["O", 0.5266, 0.6902, 0.7241], ["O", 0.8516, 0.1777, 0.6254], ["O", 0.238, 0.4872, 0.7842], ["O", 0.219, 0.4878, 0.8459], ["O", 0.1742, 0.5048, 0.7297], ["Sc", 0.9555, 0.1421, 0.9335], ["Sc", 0.8945, 0.0713, 0.8182], ["Sc", 0.589, 0.9804, 0.7648], ["O", 0.0119, 0.2281, 0.7921], ["O", 0.6782, 0.8378, 0.6248], ["Sc", 0.8604, 0.6841, 0.7012], ["O", 0.0011, 0.6572, 0.725], ["O", 0.2472, 0.5282, 0.9049], ["Sc", 0.1286, 0.4787, 0.9384], ["O", 0.463, 0.7799, 0.7777], ["O", 0.5, 0.0343, 0.9614], ["Sc", 0.8628, 0.1733, 0.7079], ["Sc", 0.4163, 0.6022, 0.8638], ["Sc", 0.0205, 0.6685, 0.6475], ["Sc", 0.5472, 0.4609, 0.8066], ["Sc", 0.5095, 0.832, 0.6427], ["O", 0.6429, 0.3563, 0.9649], ["O", 0.8891, 0.3371, 0.7321], ["Sc", 0.9163, 0.77, 0.8333], ["Ba", 0.8374, 0.6715, 0.7653], ["O", 0.7906, 0.0299, 0.8557], ["Ba", 0.2223, 0.6906, 0.8115], ["O", 0.6912, 0.541, 0.7235], ["O", 0.372, 0.4036, 0.7323], ["Sc", 0.6805, 0.8552, 0.7054], ["O", 0.8656, 0.0147, 0.6776], ["Sc", 0.0046, 0.1811, 0.6502], ["O", 0.7142, 0.0141, 0.7319], ["Sc", 0.6145, 0.0196, 0.8454], ["O", 0.0822, 0.1918, 0.8457], ["Ba", 0.2488, 0.1, 0.8583], ["O", 0.5557, 0.6068, 0.8359], ["O", 0.53, 0.8612, 0.6816], ["Sc", 0.0391, 0.3846, 0.7641], ["Sc", 0.6796, 0.4957, 0.6486], ["O", 0.8236, 0.9499, 0.9167], ["Sc", 0.1992, 0.3591, 0.7076], ["O", 0.0462, 0.1835, 0.7253], ["Sc", 0.1576, 0.3409, 0.8807], ["Sc", 0.6921, 0.1839, 0.6438], ["O", 0.522, 0.3762, 0.6759], ["Sc", 0.7895, 0.3878, 0.8109], ["O", 0.5149, 0.4828, 0.6253], ["O", 0.0089, 0.8477, 0.6716], ["O", 0.9686, 0.4782, 0.7903], ["O", 0.3007, 0.6323, 0.96], ["Ba", 0.4363, 0.4916, 0.9323], ["O", 0.9687, 0.2963, 0.9059], ["O", 0.7195, 0.6002, 0.9227], ["O", 0.6829, 0.3427, 0.6256], ["Sc", 0.5251, 0.5301, 0.7024], ["Sc", 0.5175, 0.1853, 0.9374], ["O", 0.6975, 0.6889, 0.6759], ["Ba", 0.3125, 0.1627, 0.762], ["O", 0.978, 0.4988, 0.9594], ["O", 0.6418, 0.7717, 0.9623], ["O", 0.0002, 0.0084, 0.6255], ["O", 0.342, 0.6664, 0.6257], ["Sc", 0.401, 0.5827, 0.7559], ["O", 0.8416, 0.6748, 0.6263], ["Sc", 0.1921, 0.5154, 0.6502], ["O", 0.8269, 0.8639, 0.8108], ["Sc", 0.8043, 0.7885, 0.9415], ["O", 0.3514, 0.3027, 0.8126], ["O", 0.0356, 0.3388, 0.6789], ["O", 0.7907, 0.5603, 0.8251], ["O", 0.0114, 0.9925, 0.959], ["Sc", 0.7521, 0.8648, 0.8801], ["Ba", 0.6291, 0.2865, 0.7211], ["Sc", 0.1933, 0.3458, 0.8157], ["O", 0.8719, 0.6822, 0.9657], ["O", 0.3761, 0.4066, 0.8796], ["Ba", 0.2891, 0.8376, 0.7144], ["O", 0.7254, 0.198, 0.6833], ["Ba", 0.4917, 0.8519, 0.9267], ["O", 0.4672, 0.0476, 0.7535], ["Sc", 0.0407, 0.0115, 0.7061], ["O", 0.1757, 0.3388, 0.627], ["O", 0.1393, 0.1797, 0.9086], ["Sc", 0.0066, 0.5049, 0.7044], ["Sc", 0.1628, 0.0071, 0.645], ["O", 0.6323, 0.3589, 0.7872], ["O", 0.7004, 0.3311, 0.9122], ["O", 0.1502, 0.6411, 0.675], ["Sc", 0.7994, 0.4952, 0.9427], ["O", 0.1704, 0.1638, 0.6718], ["O", 0.6029, 0.0486, 0.8882], ["Sc", 0.7718, 0.2329, 0.8876], ["O", 0.3335, 0.4767, 0.6757], ["O", 0.5676, 0.607, 0.7809], ["Ba", 0.6579, 0.4977, 0.8744], ["O", 0.3257, 0.1664, 0.6257], ["Sc", 0.5966, 0.7709, 0.8082], ["Sc", 0.2019, 0.0902, 0.9347], ["O", 0.7309, 0.2618, 0.8471], ["O", 0.117, 0.8591, 0.8292], ["O", 0.484, 0.8078, 0.8407], ["O", 0.5276, 0.0095, 0.6263], ["O", 0.6869, 0.0167, 0.8041], ["O", 0.3562, 0.2075, 0.9614], ["Sc", 0.3561, 0.3372, 0.6498], ["O", 0.8648, 0.8471, 0.7229], ["O", 0.8287, 0.1448, 0.9611], ["O", 0.8642, 0.7787, 0.8717]]}, "structure_after_r2scan": {"lattice_angstrom": [[9.567, 5.524, 0.0], [-9.567, 5.524, 0.0], [0.0, 0.0, 47.814]], "sites_fractional": [["Ga", 0.0043, 0.5013, 0.5873], ["Ga", 0.1696, 0.8344, 0.587], ["Ga", 0.0011, 0.0015, 0.5859], ["Ga", 0.169, 0.3341, 0.5876], ["Ga", 0.3331, 0.665, 0.5869], ["Ga", 0.3362, 0.1677, 0.5872], ["Ga", 0.5024, 0.4993, 0.5875], ["Ga", 0.6695, 0.8336, 0.5861], ["Ga", 0.5033, 0.0023, 0.5872], ["Ga", 0.6694, 0.3362, 0.5867], ["Ga", 0.8355, 0.6683, 0.587], ["Ga", 0.8381, 0.1685, 0.5865], ["N", 0.1697, 0.6691, 0.5732], ["N", 0.3366, 0.0012, 0.5738], ["N", 0.1685, 0.1679, 0.5735], ["N", 0.3356, 0.4995, 0.5738], ["N", 0.5013, 0.8337, 0.5738], ["N", 0.5019, 0.3326, 0.5732], ["N", 0.6683, 0.6662, 0.5734], ["N", 0.8351, 0.0011, 0.573], ["N", 0.6704, 0.1689, 0.5737], ["N", 0.8374, 0.5025, 0.5737], ["N", 0.0018, 0.8349, 0.5734], ["N", 0.004, 0.3352, 0.5734], ["Ga", 0.1671, 0.6671, 0.5327], ["Ga", 0.3338, 0.0002, 0.5329], ["Ga", 0.1671, 0.1673, 0.5328], ["Ga", 0.3337, 0.4998, 0.533], ["Ga", 0.4999, 0.8334, 0.5329], ["Ga", 0.5001, 0.3332, 0.5327], ["Ga", 0.6668, 0.6662, 0.5327], ["Ga", 0.8336, 0.0003, 0.5324], ["Ga", 0.6671, 0.167, 0.5328], ["Ga", 0.8341, 0.5005, 0.5329], ["Ga", 0.0001, 0.8333, 0.5327], ["Ga", 0.0009, 0.3339, 0.5328], ["N", 0.0, 0.5, 0.5191], ["N", 0.1667, 0.8333, 0.5191], ["N", 0.0, 0.0, 0.5191], ["N", 0.1667, 0.3333, 0.5191], ["N", 0.3333, 0.6667, 0.5191], ["N", 0.3333, 0.1667, 0.5191], ["N", 0.5, 0.5, 0.5191], ["N", 0.6667, 0.8333, 0.5191], ["N", 0.5, 0.0, 0.5191], ["N", 0.6667, 0.3333, 0.5191], ["N", 0.8333, 0.6667, 0.5191], ["N", 0.8333, 0.1667, 0.5191], ["Ga", 0.0, 0.5, 0.4782], ["Ga", 0.1667, 0.8333, 0.4782], ["Ga", 0.0, 0.0, 0.4782], ["Ga", 0.1667, 0.3333, 0.4782], ["Ga", 0.3333, 0.6667, 0.4782], ["Ga", 0.3333, 0.1667, 0.4782], ["Ga", 0.5, 0.5, 0.4782], ["Ga", 0.6667, 0.8333, 0.4782], ["Ga", 0.5, 0.0, 0.4782], ["Ga", 0.6667, 0.3333, 0.4782], ["Ga", 0.8333, 0.6667, 0.4782], ["Ga", 0.8333, 0.1667, 0.4782], ["N", 0.1667, 0.6667, 0.4648], ["N", 0.3333, 1.0, 0.4648], ["N", 0.1667, 0.1667, 0.4648], ["N", 0.3333, 0.5, 0.4648], ["N", 0.5, 0.8333, 0.4648], ["N", 0.5, 0.3333, 0.4648], ["N", 0.6667, 0.6667, 0.4648], ["N", 0.8333, 1.0, 0.4648], ["N", 0.6667, 0.1667, 0.4648], ["N", 0.8333, 0.5, 0.4648], ["N", 0.0, 0.8333, 0.4648], ["N", 1.0, 0.3333, 0.4648], ["Ga", 0.1667, 0.6667, 0.4239], ["Ga", 0.3333, 1.0, 0.4239], ["Ga", 0.1667, 0.1667, 0.4239], ["Ga", 0.3333, 0.5, 0.4239], ["Ga", 0.5, 0.8333, 0.4239], ["Ga", 0.5, 0.3333, 0.4239], ["Ga", 0.6667, 0.6667, 0.4239], ["Ga", 0.8333, 1.0, 0.4239], ["Ga", 0.6667, 0.1667, 0.4239], ["Ga", 0.8333, 0.5, 0.4239], ["Ga", 0.0, 0.8333, 0.4239], ["Ga", 1.0, 0.3333, 0.4239], ["N", 0.0, 0.5, 0.4105], ["N", 0.1667, 0.8333, 0.4105], ["N", 0.0, 0.0, 0.4105], ["N", 0.1667, 0.3333, 0.4105], ["N", 0.3333, 0.6667, 0.4105], ["N", 0.3333, 0.1667, 0.4105], ["N", 0.5, 0.5, 0.4105], ["N", 0.6667, 0.8333, 0.4105], ["N", 0.5, 0.0, 0.4105], ["N", 0.6667, 0.3333, 0.4105], ["N", 0.8333, 0.6667, 0.4105], ["N", 0.8333, 0.1667, 0.4105], ["Ga", 0.0, 0.5, 0.3695], ["Ga", 0.1667, 0.8333, 0.3695], ["Ga", 0.0, 0.0, 0.3695], ["Ga", 0.1667, 0.3333, 0.3695], ["Ga", 0.3333, 0.6667, 0.3695], ["Ga", 0.3333, 0.1667, 0.3695], ["Ga", 0.5, 0.5, 0.3695], ["Ga", 0.6667, 0.8333, 0.3695], ["Ga", 0.5, 0.0, 0.3695], ["Ga", 0.6667, 0.3333, 0.3695], ["Ga", 0.8333, 0.6667, 0.3695], ["Ga", 0.8333, 0.1667, 0.3695], ["N", 0.1667, 0.6667, 0.3561], ["N", 0.3333, 1.0, 0.3561], ["N", 0.1667, 0.1667, 0.3561], ["N", 0.3333, 0.5, 0.3561], ["N", 0.5, 0.8333, 0.3561], ["N", 0.5, 0.3333, 0.3561], ["N", 0.6667, 0.6667, 0.3561], ["N", 0.8333, 1.0, 0.3561], ["N", 0.6667, 0.1667, 0.3561], ["N", 0.8333, 0.5, 0.3561], ["N", 0.0, 0.8333, 0.3561], ["N", 1.0, 0.3333, 0.3561], ["H", 0.3333, 1.0, 0.3348], ["H", 0.1667, 0.1667, 0.3348], ["H", 0.3333, 0.5, 0.3348], ["H", 0.5, 0.8333, 0.3348], ["H", 0.6667, 0.6667, 0.3348], ["H", 0.6667, 0.1667, 0.3348], ["H", 0.8333, 0.5, 0.3348], ["H", 0.0, 0.8333, 0.3348], ["H", 1.0, 0.3333, 0.3348], ["Ga", 0.9925, 0.4971, 0.9979], ["Ga", 0.1649, 0.8333, 0.0069], ["Ga", 0.9987, 0.9998, 0.9977], ["Ga", 0.1588, 0.3294, 0.9971], ["Ga", 0.3282, 0.6635, 0.997], ["Ga", 0.333, 0.1728, 0.999], ["Ga", 0.5008, 0.5004, 0.0081], ["Ga", 0.6613, 0.828, 0.9984], ["Ga", 0.5009, 0.0039, 0.9981], ["Ga", 0.6636, 0.3324, 0.0018], ["Ga", 0.8368, 0.6667, 0.0019], ["Ga", 0.8301, 0.1636, 0.998], ["N", 0.1625, 0.6639, 0.0128], ["N", 0.3325, 0.0036, 0.0127], ["N", 0.1639, 0.1671, 0.0123], ["N", 0.3298, 0.4974, 0.0124], ["N", 0.4947, 0.8319, 0.0116], ["N", 0.4966, 0.3314, 0.0153], ["N", 0.6687, 0.6665, 0.0148], ["N", 0.8301, 0.9943, 0.0124], ["N", 0.6656, 0.1661, 0.0135], ["N", 0.8319, 0.4982, 0.0144], ["N", 0.0008, 0.8377, 0.0146], ["N", 0.9973, 0.3337, 0.0126], ["Ga", 0.1657, 0.664, 0.0543], ["Ga", 0.3355, 0.0024, 0.0544], ["Ga", 0.1657, 0.1668, 0.0533], ["Ga", 0.3299, 0.4991, 0.0542], ["Ga", 0.4995, 0.8334, 0.053], ["Ga", 0.4997, 0.3315, 0.0557], ["Ga", 0.6688, 0.669, 0.0554], ["Ga", 0.8332, 0.9996, 0.0532], ["Ga", 0.6675, 0.1662, 0.0539], ["Ga", 0.8339, 0.4995, 0.0545], ["Ga", 0.9991, 0.8351, 0.0552], ["Ga", 0.999, 0.3329, 0.0532], ["N", 0.0, 0.5, 0.0677], ["N", 0.1667, 0.8333, 0.0677], ["N", 0.0, 0.0, 0.0677], ["N", 0.1667, 0.3333, 0.0677], ["N", 0.3333, 0.6667, 0.0677], ["N", 0.3333, 0.1667, 0.0677], ["N", 0.5, 0.5, 0.0677], ["N", 0.6667, 0.8333, 0.0677], ["N", 0.5, 0.0, 0.0677], ["N", 0.6667, 0.3333, 0.0677], ["N", 0.8333, 0.6667, 0.0677], ["N", 0.8333, 0.1667, 0.0677], ["Ga", 0.0, 0.5, 0.1086], ["Ga", 0.1667, 0.8333, 0.1086], ["Ga", 0.0, 0.0, 0.1086], ["Ga", 0.1667, 0.3333, 0.1086], ["Ga", 0.3333, 0.6667, 0.1086], ["Ga", 0.3333, 0.1667, 0.1086], ["Ga", 0.5, 0.5, 0.1086], ["Ga", 0.6667, 0.8333, 0.1086], ["Ga", 0.5, 0.0, 0.1086], ["Ga", 0.6667, 0.3333, 0.1086], ["Ga", 0.8333, 0.6667, 0.1086], ["Ga", 0.8333, 0.1667, 0.1086], ["N", 0.1667, 0.6667, 0.122], ["N", 0.3333, 1.0, 0.122], ["N", 0.1667, 0.1667, 0.122], ["N", 0.3333, 0.5, 0.122], ["N", 0.5, 0.8333, 0.122], ["N", 0.5, 0.3333, 0.122], ["N", 0.6667, 0.6667, 0.122], ["N", 0.8333, 1.0, 0.122], ["N", 0.6667, 0.1667, 0.122], ["N", 0.8333, 0.5, 0.122], ["N", 0.0, 0.8333, 0.122], ["N", 1.0, 0.3333, 0.122], ["Ga", 0.1667, 0.6667, 0.163], ["Ga", 0.3333, 1.0, 0.163], ["Ga", 0.1667, 0.1667, 0.163], ["Ga", 0.3333, 0.5, 0.163], ["Ga", 0.5, 0.8333, 0.163], ["Ga", 0.5, 0.3333, 0.163], ["Ga", 0.6667, 0.6667, 0.163], ["Ga", 0.8333, 1.0, 0.163], ["Ga", 0.6667, 0.1667, 0.163], ["Ga", 0.8333, 0.5, 0.163], ["Ga", 0.0, 0.8333, 0.163], ["Ga", 1.0, 0.3333, 0.163], ["N", 0.0, 0.5, 0.1763], ["N", 0.1667, 0.8333, 0.1763], ["N", 0.0, 0.0, 0.1763], ["N", 0.1667, 0.3333, 0.1763], ["N", 0.3333, 0.6667, 0.1763], ["N", 0.3333, 0.1667, 0.1763], ["N", 0.5, 0.5, 0.1763], ["N", 0.6667, 0.8333, 0.1763], ["N", 0.5, 0.0, 0.1763], ["N", 0.6667, 0.3333, 0.1763], ["N", 0.8333, 0.6667, 0.1763], ["N", 0.8333, 0.1667, 0.1763], ["Ga", 0.0, 0.5, 0.2173], ["Ga", 0.1667, 0.8333, 0.2173], ["Ga", 0.0, 0.0, 0.2173], ["Ga", 0.1667, 0.3333, 0.2173], ["Ga", 0.3333, 0.6667, 0.2173], ["Ga", 0.3333, 0.1667, 0.2173], ["Ga", 0.5, 0.5, 0.2173], ["Ga", 0.6667, 0.8333, 0.2173], ["Ga", 0.5, 0.0, 0.2173], ["Ga", 0.6667, 0.3333, 0.2173], ["Ga", 0.8333, 0.6667, 0.2173], ["Ga", 0.8333, 0.1667, 0.2173], ["N", 0.1667, 0.6667, 0.2307], ["N", 0.3333, 1.0, 0.2307], ["N", 0.1667, 0.1667, 0.2307], ["N", 0.3333, 0.5, 0.2307], ["N", 0.5, 0.8333, 0.2307], ["N", 0.5, 0.3333, 0.2307], ["N", 0.6667, 0.6667, 0.2307], ["N", 0.8333, 1.0, 0.2307], ["N", 0.6667, 0.1667, 0.2307], ["N", 0.8333, 0.5, 0.2307], ["N", 0.0, 0.8333, 0.2307], ["N", 1.0, 0.3333, 0.2307], ["H", 0.3333, 1.0, 0.252], ["H", 0.1667, 0.1667, 0.252], ["H", 0.3333, 0.5, 0.252], ["H", 0.5, 0.8333, 0.252], ["H", 0.6667, 0.6667, 0.252], ["H", 0.6667, 0.1667, 0.252], ["H", 0.8333, 0.5, 0.252], ["H", 0.0, 0.8333, 0.252], ["H", 1.0, 0.3333, 0.252], ["O", 0.1571, 0.8407, 0.6254], ["Sc", 0.8242, 0.8359, 0.649], ["O", 0.3426, 0.0784, 0.9125], ["O", 0.1423, 0.3232, 0.9586], ["O", 0.8524, 0.5297, 0.6744], ["O", 0.5577, 0.7077, 0.8939], ["O", 0.1926, 0.9994, 0.722], ["O", 0.0318, 0.5199, 0.6252], ["O", 0.5167, 0.6842, 0.7241], ["O", 0.848, 0.1744, 0.6252], ["O", 0.2266, 0.4856, 0.7844], ["O", 0.2102, 0.4844, 0.8462], ["O", 0.165, 0.5005, 0.7297], ["Sc", 0.9526, 0.1372, 0.9333], ["Sc", 0.8822, 0.0695, 0.8186], ["Sc", 0.5809, 0.9766, 0.7654], ["O", 0.9985, 0.2271, 0.7925], ["O", 0.6743, 0.8346, 0.6247], ["Sc", 0.8528, 0.6778, 0.7015], ["O", 0.9933, 0.651, 0.7249], ["O", 0.2412, 0.5294, 0.9046], ["Sc", 0.1218, 0.473, 0.938], ["O", 0.4543, 0.7755, 0.7781], ["O", 0.4926, 0.0256, 0.9607], ["Sc", 0.8553, 0.1669, 0.7085], ["Sc", 0.4071, 0.6005, 0.8642], ["Sc", 0.0148, 0.665, 0.6479], ["Sc", 0.5367, 0.4559, 0.8072], ["Sc", 0.5053, 0.8283, 0.6426], ["O", 0.6406, 0.3503, 0.9646], ["O", 0.8802, 0.331, 0.732], ["Sc", 0.9044, 0.7657, 0.8332], ["Ba", 0.826, 0.6622, 0.7654], ["O", 0.7811, 0.0295, 0.8565], ["Ba", 0.2125, 0.6866, 0.8121], ["O", 0.6829, 0.5328, 0.7234], ["O", 0.3639, 0.3996, 0.7328], ["Sc", 0.6729, 0.8487, 0.7058], ["O", 0.8598, 0.009, 0.6776], ["Sc", 0.999, 0.1768, 0.6506], ["O", 0.7044, 0.0076, 0.7321], ["Sc", 0.6032, 0.0169, 0.8459], ["O", 0.072, 0.1901, 0.8458], ["Ba", 0.2375, 0.098, 0.8576], ["O", 0.5437, 0.6016, 0.8363], ["O", 0.5274, 0.8591, 0.6813], ["Sc", 0.029, 0.3847, 0.7644], ["Sc", 0.6735, 0.4919, 0.6489], ["O", 0.8232, 0.9458, 0.9165], ["Sc", 0.1911, 0.3549, 0.708], ["O", 0.0389, 0.1768, 0.725], ["Sc", 0.15, 0.3378, 0.8804], ["Sc", 0.689, 0.1815, 0.6437], ["O", 0.5152, 0.371, 0.6758], ["Sc", 0.7789, 0.3846, 0.8115], ["O", 0.5082, 0.4777, 0.6253], ["O", 0.001, 0.8421, 0.6716], ["O", 0.9567, 0.4785, 0.7904], ["O", 0.2926, 0.6287, 0.96], ["Ba", 0.4275, 0.4834, 0.9317], ["O", 0.966, 0.2944, 0.9062], ["O", 0.7076, 0.591, 0.9231], ["O", 0.6793, 0.3399, 0.6254], ["Sc", 0.5166, 0.5234, 0.7028], ["Sc", 0.5151, 0.18, 0.9366], ["O", 0.6901, 0.6827, 0.676], ["Ba", 0.3052, 0.1589, 0.7615], ["O", 0.9732, 0.4954, 0.9593], ["O", 0.6342, 0.7669, 0.9622], ["O", 0.9953, 0.004, 0.6256], ["O", 0.3379, 0.6622, 0.6256], ["Sc", 0.3926, 0.5786, 0.7563], ["O", 0.8357, 0.6709, 0.6263], ["Sc", 0.1868, 0.5112, 0.6504], ["O", 0.814, 0.8605, 0.8117], ["Sc", 0.7937, 0.7806, 0.9407], ["O", 0.3389, 0.2982, 0.8124], ["O", 0.0295, 0.3345, 0.679], ["O", 0.7755, 0.5554, 0.8253], ["O", 0.0119, 0.9937, 0.9589], ["Sc", 0.7436, 0.8623, 0.8801], ["Ba", 0.6179, 0.2762, 0.7204], ["Sc", 0.1823, 0.3426, 0.8155], ["O", 0.8696, 0.6812, 0.9649], ["O", 0.3667, 0.4026, 0.8798], ["Ba", 0.2831, 0.8274, 0.7153], ["O", 0.7217, 0.194, 0.683], ["Ba", 0.4722, 0.8397, 0.9253], ["O", 0.4587, 0.0418, 0.7537], ["Sc", 0.0339, 0.0054, 0.7061], ["O", 0.1703, 0.335, 0.6269], ["O", 0.1359, 0.178, 0.9086], ["Sc", 0.9975, 0.4983, 0.7041], ["Sc", 0.1569, 0.0021, 0.6457], ["O", 0.6208, 0.3526, 0.7882], ["O", 0.6962, 0.3283, 0.9119], ["O", 0.1435, 0.6361, 0.675], ["Sc", 0.794, 0.49, 0.9421], ["O", 0.1632, 0.1588, 0.6717], ["O", 0.5941, 0.0469, 0.8892], ["Sc", 0.7666, 0.2276, 0.8876], ["O", 0.3259, 0.4706, 0.6759], ["O", 0.5575, 0.6016, 0.7813], ["Ba", 0.6478, 0.4926, 0.8743], ["O", 0.3179, 0.1612, 0.6256], ["Sc", 0.5864, 0.7653, 0.8087], ["Sc", 0.1996, 0.0891, 0.9345], ["O", 0.7205, 0.2561, 0.8475], ["O", 0.1048, 0.8565, 0.828], ["O", 0.4741, 0.8044, 0.8417], ["O", 0.526, 0.0067, 0.6259], ["O", 0.6762, 0.0146, 0.8051], ["O", 0.3553, 0.2065, 0.9609], ["Sc", 0.3494, 0.332, 0.6501], ["O", 0.8575, 0.8407, 0.7229], ["O", 0.8278, 0.1445, 0.961], ["O", 0.853, 0.7734, 0.8716]]}, "definitions": "The barrier for holes is the channel's valence edge less the insulator's, and that for electrons is the insulator's conduction edge less the channel's. By our own rule, the glass's valence edge passes over one filled level for every 20 anions, which in oxides usually puts it 0.2 to 0.7 eV under the highest, and with nitrogen can put it further. Its conduction edge passes over up to as many empty levels that are spread over fewer than ten atoms.", "run_times": ["r²SCAN and HSE06 on the channel's crystal (4 atoms): 11 s on 16 vCPUs (Intel Xeon).", "melt, quench and vibrations of the glass with PET-MAD, 6 runs (108 atoms): 1,109 to 1,247 s each on 4 vCPUs (Intel Xeon).", "r²SCAN relaxation of the glass in the DFT code, 6 runs (108 atoms): 198 to 375 s each on 16 vCPUs (AMD EPYC, Intel Xeon).", "levels of the glass in the DFT code, once with HSE06 and twice with dielectric-dependent PBE0, 6 runs (108 atoms): 497 to 1,147 s each on 16 vCPUs (Intel Xeon).", "melt and quench of the insulator on the channel with PET-MAD, 10 runs (285 atoms): 756 to 1,455 s each on 16 vCPUs (AMD EPYC, Intel Xeon).", "r²SCAN relaxation of the stack in the DFT code, 10 runs (375 atoms): 367 to 1,126 s each on 16 vCPUs (AMD EPYC, Intel Xeon)."]}